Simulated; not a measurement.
{"formula": "PaHCl6", "space_group": "P-1", "property": "relaxed structure and formation energy", "method": {"name": "r²SCAN+rVV10", "program": "dft", "known_error": "On molecular and organic crystals with hydrogen in our tests, none with a Hubbard U, it put 14 formation energies 0.1 eV per atom below their measured enthalpies, and made volumes 5% too small, on average. Its competing phases and elements may have used any of our builds. Put on one zero, their energies agreed within 0.13 meV per atom in nine of ten, but about one magnetic run in fifty ended in another state."}, "notes": ["The values with spin–orbit coupling rest on a further run, with no atom moved. All the others leave it out. With Pa to Cm we haven't tested the coupling's effect on the formation energy against measurement, and it can differ much between functionals and between programs.", "The hull is built from a list of measured and predicted phases of these elements, in the same method. Most of those were relaxed by a learned potential and then loosely by DFT, which in a few left the potential's cell as it was.", "In our tests the cohesive energies of Th to Cm missed by up to 1 eV per atom.", "A label such as Cl1 counts that element's sites, in the structure's order.", "The formation energy is relative to tetragonal Pa, H₂ molecules and Cl₂ molecules.", "Our list of phases has no other structure of this formula, so none was compared.", "Few compounds of Pa have been made, so a missing competing phase is likelier than usual.", "Protactinium has no stable isotope, so this crystal is radioactive.", "Where empty 5f levels set the gap, that in r²SCAN+rVV10 can be far narrower than a hybrid functional's, and we haven't tested it against measurement.", "With spin–orbit coupling a gap in r²SCAN+rVV10 is usually too narrow, so it needn't be nearer the real one than the gap without."], "values": {"formation_energy_eV_per_atom": -1.748, "energy_above_hull_meV_per_atom": 29, "cohesive_energy_eV_per_atom": 3.88, "band_gap_eV": 2.78, "gap_is_direct": true, "least_direct_gap_eV": 2.78, "density_g_per_cm3": 3.51, "volume_Å3_per_atom": 26.28, "magnetic_order": "none", "formation_energy_with_spin_orbit_eV_per_atom": -1.758, "band_gap_with_spin_orbit_eV": 2.6, "least_direct_gap_with_spin_orbit_eV": 2.62, "dimensions_of_bonding": 1, "is_polar": false, "nearest_neighbours_Å": {"H–Cl": 1.56, "Pa–Cl": 2.5}, "neighbours": {"Pa": "6 Cl (4 at 2.50 and 2 at 2.70 Å) [PaCl₆ octahedron]", "H": "2 Cl at 1.56 Å (180° apart)", "Cl1": "1 Pa at 2.50 Å", "Cl2": "1 H at 1.56 Å and 1 Pa at 2.70 Å", "Cl3": "1 Pa at 2.50 Å"}, "lowest_mixture_of_other_formulas": [{"formula": "PaCl5", "space_group": "C2/c", "share_of_atoms": 0.75, "formation_energy_eV_per_atom": -2.158, "structure_is_from": "the Materials Project"}, {"formula": "HCl", "space_group": "Cmc2_1", "share_of_atoms": 0.25, "formation_energy_eV_per_atom": -0.632, "structure_is_from": "the Materials Project"}], "energy_above_that_mixture_meV_per_atom": 29}, "structure": {"cell": {"a": 6.501, "b": 6.933, "c": 6.396, "alpha": 63.89, "beta": 59.55, "gamma": 61.17}, "sites": [["Pa", "1a", 0, 0, 0], ["H", "1c", 0, 0.5, 0], ["Cl", "2i", 0.0933, 0.7564, 0.389], ["Cl", "2i", 0.2217, 0.2822, 0.9241], ["Cl", "2i", 0.4129, 0.7584, 0.7505]], "relaxed_in": "r²SCAN+rVV10", "before_relaxation": {"source": "a calculated one from the Alexandria database", "space_group": "P-1", "cell": {"a": 7.115, "b": 7.119, "c": 7.204, "alpha": 64.9, "beta": 61.44, "gamma": 63.05}, "sites": [["Pa", "1a", 0, 0, 0], ["H", "1c", 0, 0.5, 0], ["Cl", "2i", 0.1036, 0.781, 0.3356], ["Cl", "2i", 0.1901, 0.296, 0.9217], ["Cl", "2i", 0.3728, 0.7878, 0.7754]]}}, "notes_on_the_results": {"notes": ["DFT reaches this structure both by itself and after a learned potential has taken the relaxation's first steps. No distortion of lower symmetry was looked for, except any that an order of spins or orbitals brings, so the crystal may be unstable against one.", "The strongest bonds, judged by their lengths, form chains, and the shortest contact between those is H–Cl at 3.36 Å. Between atoms other than H it is Cl–Cl at 3.56 Å.", "No moments survive from a start with parallel spins.", "The band gap is direct, at a point near k = (−0.22, 0.09, 0.35). The conduction bands are as low at the zone-boundary point k = (0, 0, 0.5), to within 0.01 eV. Here k is in the reciprocal axes of the conventional cell."]}, "run_times": {"relaxation_and_ground_state": ["The learned potential PET-MAD, first guess at the structure, which DFT may not use (8 atoms): 11 s on 4 vCPUs (AMD EPYC).", "r²SCAN+rVV10 single point, 2 runs (8 atoms): 5 s (3×3×3 k-mesh) and 8 s (48 k-points, spin-polarised) on 4 vCPUs.", "r²SCAN+rVV10 single point (8 atoms, 48 k-points, spin-polarised): 4 s on 16 vCPUs (AMD EPYC).", "r²SCAN+rVV10 relaxation, 3 runs (8 atoms): from 6 s (48 k-points, 9 steps) to 9 s (3×3×3 k-mesh, 6 steps) on 16 vCPUs, summing to 21 s.", "r²SCAN+rVV10 relaxation (8 atoms, 3×3×3 k-mesh, 6 steps): 11 s on 4 vCPUs (Intel Xeon).", "r²SCAN+rVV10 single point with band energies (8 atoms, 48 k-points, bands at 198 k-points): 9 s on 16 vCPUs (Intel Xeon).", "r²SCAN+rVV10 single point with band energies, 2 runs (8 atoms, 48 k-points): 8 s (bands at 30 k-points) and 9 s (bands at 52 k-points) on 4 vCPUs (Intel Xeon).", "r²SCAN+rVV10+SOC single point with band energies, 2 runs (8 atoms, 3×3×3 k-mesh): 3 s (bands at 14 k-points) and 4 s (with a search for the band edges over many further k-points) on 16 vCPUs (AMD EPYC).", "Together these used 14 vCPU-minutes."]}}